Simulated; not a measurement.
{"formula": "CeIr2P2", "space_group": "P4/nmm", "property": "magnetic moments under pressure", "method": {"name": "r²SCAN, from cells of slightly less and more volume with the shape and atoms relaxed, at 0 K", "program": "dft", "known_error": "In our tests of r²SCAN on three strongly magnetic metals, the net moment's fall with pressure was within 12% of the measured one in two of them, but three times too small in YFe₂, and in 29 crystals whose d ln m/d ln V was 1 or more, another meta-GGA found no magnetic order in half, and typically differed by a factor of two in the rest."}, "notes": ["The values leave out spin–orbit coupling.", "The remaining notes are on the crystal's structure and ground state.", "r²SCAN leaves the 4f electron of trivalent Ce at the Fermi level, which can make an insulator a metal. A partly filled 4f shell has several states in r²SCAN, and a calculation can end in one that is up to 0.1 eV per atom above the lowest.", "r²SCAN can give a metal moments that are too large, or that the real one lacks, and can choose the wrong order."], "structure": {"origin_choice": 2, "cell": {"a": 4.164, "c": 9.533}, "sites": [["Ce", "2c", 0.25, 0.25, 0.258], ["Ir", "2a", 0.75, 0.25, 0], ["Ir", "2c", 0.25, 0.25, 0.6126], ["P", "2b", 0.75, 0.25, 0.5], ["P", "2c", 0.25, 0.25, 0.8601]], "relaxed_in": "r²SCAN", "starting_structure": "a calculated one from the Materials Project"}, "values": {"log_moment_slope_with_log_volume": 2.87, "hydrostatic_bulk_modulus_GPa": 188}, "ground_state": {"method": "r²SCAN", "program": "dft", "energy_above_hull_meV_per_atom": 12, "magnetic_order": "antiferromagnetic"}, "notes_on_the_results": {"notes": ["With 2% less and more volume (steps of 0.02 in ln V), and the shape and atoms relaxed, in the same magnetic order, the pressure changes by +3.94 and −3.58 GPa, which is a bulk modulus of 188 GPa. Each 1% of volume changes a by 0.36% and c by 0.28%.", "The integral of the spin density's size, which is 0.16 μB per atom, changes by −6.09% when squeezed and by +5.37% when stretched, so d ln m/d ln V is 2.87."]}, "run_times": {"this_property": ["r²SCAN relaxation in a fixed cell, 6 runs (20 atoms, 280 k-points, spin-polarised): from 4.3 min (3 steps) to 7.8 min (4 steps) on 16 vCPUs (AMD EPYC), summing to 34 min."]}}